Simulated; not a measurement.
{"formula": "Mn2Ti3V(PO4)6", "space_group": "P1", "property": "effective masses", "method": {"name": "r²SCAN+U without spin–orbit coupling or phonons, as the bare bands' conductivity masses, averaged over each edge's carriers at 300 K", "program": "The DFT code and BoltzTraP2 26.3.1"}, "notes": ["A carrier's mass is the harmonic mean over directions.", "The distance to the next band is the least at one k-point, among the states within 0.1 eV of the edge.", "The moments are held in their order, which a real crystal may have lost at 300 K. Another order, even of nearly the same energy, can halve or double a heavy mass.", "Values are capped at 50 mₑ. A heavier mass is only rough, and the interpolation's noise can make it far too light.", "These masses can depend strongly on the U, and with the same U two codes differed by a quarter in one of our tests. Real carriers in such a crystal may hop as small polarons, which are left out.", "The remaining notes are on the crystal's structure and ground state.", "In our tests on oxides, the gap in r²SCAN with a U missed measured ones by 0.5 eV on average, and was about as often too wide as too narrow.", "r²SCAN+U can choose the wrong magnetic order, or give one to a crystal that really has none.", "With a U, an order of the d orbitals can distort a crystal far more than it really does."], "caution": "Some of these results are doubtful; see the notes after them.", "values": {"electron_mass_mₑ": "over 50", "electron_masses_by_direction_mₑ": {"at 4° from [11−1]": "over 50", "at 5° from c": "over 50", "at 3° from [1−10]": "over 50"}, "electron_density_of_states_mass_mₑ": 17, "effective_density_of_conduction_states_at_300_K_per_cm3": 1.7e+21, "distance_to_the_next_conduction_band_of_its_spin_eV": 0.01, "hole_mass_mₑ": "over 50", "hole_masses_by_direction_mₑ": {"along c": "over 50", "along [1−10]": "over 50", "along [11−1]": "over 50"}, "hole_density_of_states_mass_mₑ": 17, "effective_density_of_valence_states_at_300_K_per_cm3": 1.7e+21, "distance_to_the_next_valence_band_of_its_spin_eV": 0.86}, "structure": {"cell": {"a": 8.551, "b": 8.566, "c": 8.581, "alpha": 60.19, "beta": 60.33, "gamma": 60.32}, "sites": [["Mn", "1a", 0, 0, 0], ["Mn", "1a", 0.4985, 0.4999, 0.4966], ["Ti", "1a", 0.146, 0.1474, 0.1464], ["Ti", "1a", 0.3563, 0.3589, 0.3569], ["Ti", "1a", 0.8524, 0.8545, 0.8531], ["V", "1a", 0.6413, 0.6407, 0.6397], ["P", "1a", 0.0372, 0.4563, 0.7523], ["P", "1a", 0.2497, 0.9575, 0.5458], ["P", "1a", 0.4538, 0.7541, 0.0374], ["P", "1a", 0.5458, 0.2512, 0.9563], ["P", "1a", 0.7517, 0.0384, 0.4548], ["P", "1a", 0.9554, 0.5468, 0.2488], ["O", "1a", 0.0088, 0.385, 0.1807], ["O", "1a", 0.0605, 0.2625, 0.9158], ["O", "1a", 0.0858, 0.9337, 0.7388], ["O", "1a", 0.1113, 0.5152, 0.3075], ["O", "1a", 0.1827, 0.0101, 0.3834], ["O", "1a", 0.2296, 0.4497, 0.5911], ["O", "1a", 0.2595, 0.9175, 0.0638], ["O", "1a", 0.3079, 0.1136, 0.5143], ["O", "1a", 0.3834, 0.1846, 0.007], ["O", "1a", 0.4112, 0.7651, 0.5514], ["O", "1a", 0.4471, 0.5924, 0.2301], ["O", "1a", 0.4861, 0.6998, 0.8797], ["O", "1a", 0.5139, 0.3088, 0.1123], ["O", "1a", 0.5524, 0.4128, 0.7634], ["O", "1a", 0.5902, 0.2308, 0.4481], ["O", "1a", 0.6145, 0.8221, 0.989], ["O", "1a", 0.6962, 0.8802, 0.4867], ["O", "1a", 0.7395, 0.0877, 0.932], ["O", "1a", 0.7629, 0.5518, 0.4086], ["O", "1a", 0.8198, 0.9887, 0.6153], ["O", "1a", 0.8802, 0.4901, 0.6934], ["O", "1a", 0.9152, 0.0634, 0.2615], ["O", "1a", 0.9329, 0.7406, 0.0847], ["O", "1a", 0.9872, 0.6167, 0.8202]], "relaxed_in": "r²SCAN+U (U = 1.7 eV on Mn, 1.4 eV on Ti and 1 eV on V)", "starting_structure": "a calculated one from the Materials Project"}, "ground_state": {"method": "r²SCAN+U", "program": "dft", "energy_above_hull_meV_per_atom": 0, "magnetic_order": "antiferromagnetic", "kind_of_order_is_decided_in_this_method": false}, "notes_on_the_results": {"notes": ["Electrons: 57 mₑ at 4° from [11−1], 84 at 5° from c and 350 at 3° from [1−10], with a harmonic mean of 93. Their density-of-states mass, with all bands and valleys, is 16.6 mₑ. At the edge's own wavevector, the next band of its spin lies 0.05 eV higher. Among the states within 0.1 eV of the edge, that vertical distance falls to about 0.01 eV.", "Holes: 170 mₑ along c, 2300 along [1−10] and 62000 along [11−1], with a harmonic mean of 480. Their density-of-states mass, with all bands and valleys, is 16.5 mₑ. At the edge's own wavevector, the next band of its spin lies 0.86 eV lower. Among the states within 0.1 eV of the edge, that vertical distance is no smaller.", "The gap of these bands, 0.81 eV, is well under HSE06's, 1.65, but HSE06 can overstate the gaps of such compounds, so either may be the nearer.", "The magnetic cell is twice as large as the crystal's primitive cell. That folds the bands, so the next band can be the same one, brought from another wavevector.", "The remaining notes are on the crystal's structure and ground state.", "The crystal's structure is within 0.1 Å of space group R3.", "The crystal's relaxation began in space group R3 with 36 atoms in the primitive cell, and didn't keep that symmetry.", "The magnetic order is undecided, since the lowest states are too close to rank with confidence."], "on_the_method": {"known_error": "We have no test on magnets or on bands as narrow as its electrons' and holes', whose masses depend strongly on the functional and the U, and whose real carriers often hop as small polarons."}}, "run_times": {"this_property": ["r²SCAN+U single point with band energies, 5 runs (72 atoms, 45 k-points, spin-polarised): from 2.7 min (bands at 1 k-point) to 22 min (bands at 320 k-points) on 16 vCPUs (AMD EPYC), summing to 54 min.", "BoltzTraP2, band interpolation and Boltzmann transport (72 atoms, 28 bands, 43 irreducible k-points): 5 s on 4 vCPUs (AMD EPYC).", "Together these used 14 vCPU-hours."]}}